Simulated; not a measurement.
{"formula": "Sc3Ni8Ag", "space_group": "R3m", "property": "magnetic moments under pressure", "method": {"name": "r²SCAN, from cells of slightly less and more volume with the shape and atoms relaxed, at 0 K", "program": "dft", "known_error": "In our tests of r²SCAN on three strongly magnetic metals, the net moment's fall with pressure was within 12% of the measured one in two of them, but three times too small in YFe₂, and in 29 crystals whose d ln m/d ln V was 1 or more, another meta-GGA found no magnetic order in half, and typically differed by a factor of two in the rest."}, "caution": "The crystal's structure or ground state is in some doubt; see the notes after the results.", "values": {"log_moment_slope_with_log_volume": null, "hydrostatic_bulk_modulus_GPa": 157}, "structure": {"cell": {"a": 4.811, "c": 23.639}, "sites": [["Sc", "3a", 0, 0, 0], ["Sc", "3a", 0, 0, 0.1294], ["Sc", "3a", 0, 0, 0.5126], ["Ni", "3a", 0, 0, 0.3183], ["Ni", "3a", 0, 0, 0.818], ["Ni", "9b", 0.1665, 0.8335, 0.4024], ["Ni", "9b", 0.1683, 0.8317, 0.9006], ["Ag", "3a", 0, 0, 0.6329]], "relaxed_in": "r²SCAN", "starting_structure": "a calculated one from the Open Quantum Materials Database"}, "ground_state": {"method": "r²SCAN", "program": "dft", "energy_above_hull_meV_per_atom": 0, "magnetic_order": "ferromagnetic", "kind_of_order_is_decided_in_this_method": false}, "notes_on_the_results": {"notes": ["With 2% less and more volume (steps of 0.02 in ln V), and the shape and atoms relaxed, in the same magnetic order, the pressure changes by +3.29 and −2.97 GPa, which is a bulk modulus of 157 GPa. Each 1% of volume changes a by 0.33% and c by 0.34%.", "The moments are lost when squeezed, so no slope is given. From the squeezed cell to the stretched one, the integral of the spin density's size is 0.000, 0.077 and 0.132 μB per atom.", "The remaining notes are on the crystal's structure and ground state.", "DFT often gives a metal weak moments that the real one lacks, so this one's may not be real."]}, "run_times": {"this_property": ["r²SCAN relaxation in a fixed cell, 6 runs (12 atoms, 500 k-points, spin-polarised): from 31 s to 1.8 min (both of those: 3 steps) on 16 vCPUs, summing to 6.0 min."]}}